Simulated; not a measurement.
{"film": "amorphous Sn–Zn oxide (Sn:Zn = 1:2)", "defect": "one added H", "series": "Added H atoms in amorphous Sn–Zn oxide (Sn:Zn = 1:2), from site to site", "method": "Plane-wave PAW DFT in our DFT code, at the one k-point (¼, ¼, ¼) and at the film's own fixed lattice. r²SCAN found the structures, with the middle of a smooth cutoff at 330 eV in the searches and then at 540 eV. HSE06, DD-PBE0 and HISS are single points at those structures, at 510 eV. DD-PBE0 has 1/ε∞ = 0.269 of exact exchange, by the film's calculated ε∞, and HISS is a double range-separated hybrid. An even number of electrons was relaxed without spin, and then tested for a lower magnetic state in r²SCAN, but in the hybrids only at saddles with a narrow gap. \"HSE06, relaxed\" is no single point, but has each structure converged again in HSE06. At each charge DFT relaxed starting structures about the site, and for a full shell that stayed there a learned potential proposed more. The lowest form at the site was taken, which needn't be the lowest in the cell. Where hops were searched, it then settled, step by step, into any lower minimum that it reaches with its electrons kept, either over less than 0.2 eV or, if that minimum is no hop away, by a way no higher than its lowest hop. Values are for the settled form unless they say otherwise. H was searched throughout one sphere, of radius 3.5 Å about an O, so its forms lie at different places. At +1 it's a hydroxyl. At −1 it was searched as H⁻ on metal, and separately as a hydroxyl beside two electrons that metals trap within 4.2 Å of the H, and a level takes the lower of those in each method unless it says otherwise. That second search mostly began by drawing two metals together as the O between them made way, or by making room for a lone pair on any Sn, Sb or Ge. It had no learned potential, hops or settling, so how fast its form arises is unknown, and charge 0 wasn't started from it. A hop moves an O or H by over 1.5 Å to another site, or changes what an H is bonded to. It keeps any trapped electrons at every minimum and saddle on its way, and in r²SCAN has a barrier back of at least 0.15 eV. Its barrier is r²SCAN's highest saddle over the start, with no zero-point energy or correction for images. Where it has several, those within 0.1 eV of that one were tested too, and some lower ones, as where its prefactor is large. Its rate adds the waiting time over any of them that lengthens the wait by a quarter or more in some method. An untested one may still be the slowest. A rate is along that one way, and counts no time in any minimum but the start. A hop's end may fall further. A single hop may be undone, so these aren't the activation energies of diffusion. Climbing-image nudged elastic bands (NEBs) ran towards the likeliest neighbouring minima. A saddle was sought at each hump, and any that converged was relaxed down both sides, until saddles, or NEBs with no hump, joined the two ends, or a few rounds had run. The lowest hops found are given, with each sort of end in turn. Rates are from harmonic transition-state theory with quantum modes and no thermal expansion, times Skodje and Truhlar's tunnelling factor for a parabolic barrier. A prefactor is one saddle's rate divided by exp(−barrier/kT), so it includes the zero-point energy, which the barrier leaves out. Every method's rate has r²SCAN's prefactor, in which any other mode within 15 cm⁻¹ of zero counts as 15. The modes are the whole cell's, at the lower cutoff. Structures and charges are r²SCAN's. A metal counts as bonded to O and to H within 2.6 and 2.35 Å for Sn and 2.5 and 2.25 Å for Zn. A bond to O is broken or made if it passes that by 0.15 Å on both sides. Coordinates are in Å from the O, the vacant site, the H or the middle of two H.", "film's_making": "The film is modelled by 6 cubic and periodic cells of 154 atoms, with no surface and no hydrogen of their own. They're fully oxidised (Sn at +4, Zn at +2), so no cation dopes them, and they have no carriers. A learned potential cooled each from a melt, at 30 K/ps from 1,900 to 700 K, at no pressure. Its cations began mixed at random, and cells so small can't show whether they would separate. 1 more of this film's cells was dropped for beginning to crystallise. r²SCAN relaxed the cells to zero pressure, though a cube keeps a shear stress, mostly of 1 to 2 GPa, and aged them: it put a vacancy (neutral, and +2) or a proton at each O, or a hydride beside each metal atom, relaxed, undid that and relaxed again, and kept forms that were over 0.04 eV lower with no O–O or metal–metal bond. A wider search can still find lower ones. A sputtered or ALD film isn't made so, and its structure may differ.", "known_errors": "A random sample of defects was repeated, across some tens of amorphous oxides of In or Sn with various other cations. At the same structures, 55 r²SCAN barriers differed in VASP by 0.04 eV (root mean square; 5% of their mean). Against the RPA at the same structures, 227 barriers differed by 14% of their mean in r²SCAN, 8% in HSE06, 7% in DD-PBE0 and 18% in HISS (root mean squares). On average r²SCAN's were 7% lower, and HISS's 7% higher. The following tests are of the same methods in amorphous In–Ga–Zn oxides, and not in this film. At 34 sites r²SCAN's search was repeated with twice the effort and another seed. Of their 50 lowest barriers, 37 stayed within 0.05 eV. The rest moved by a median of 24%, and three several-fold, mostly as the defect began in another form. At the full cutoff and with opposite finite differences, 12 hops' r²SCAN prefactors moved by 0.08 of a decade (root mean square; 20%), but the harmonic approximation itself wasn't tested. Converged again in cells eight times as large, in r²SCAN at the lower cutoff, 61 barriers moved by 0.10 eV (root mean square; 12% of their mean), and most where the defect rearranges the film widely. Nine more had saddles whose filled level lay over r²SCAN's conduction edge or within 0.3 eV of it, and at least four of those ionised. Even with their electrons kept at the defect, the nine fell by 25% on average (17% in HSE06 at those structures), and two by over 75%. ", "lab_check": "Nothing that this method gives for defects in this film has been checked against measurements. Against six measured amorphous oxides with Sn or Mg, HSE06's gaps were on average 31% too narrow, and HISS's and DD-PBE0's 12 and 15% off (root mean squares). What follows is of the same method in oxides of In, Ga and Zn alone. We found no measurement of single hops in a film, or of H⁻'s, so only H⁺'s long-range diffusion was tested. For H⁺ in crystalline In₂O₃, HSE06's diffusivity at 450 °C was 6 times the measured one, within our bar of 30 times, but its activation energy was 44% (0.21 eV) too high, which misses our bar of 25%. In amorphous InGaZnO₄, HSE06's diffusivity (a geometric mean of eight cells) was off from four measured ones by a factor of 12 (from the logarithms' root mean square), within the bar of 30, being about 12 times too low at 100 °C and 19 times too high at 400. Its activation energy was 54% (0.44 eV) over the slope through those four, which misses the bar of 25%, and the other methods' were 46 to 68% over. The search was widened after the first comparison, in which HSE06 had a factor of 14 and 61%. The four are from one study, by way of a later paper's figure, of films rich in H whose ratio we took to be 1:1:1, and don't lie on one line: deuterium's slope up to 200 °C is 0.89 eV, and H's from 300 °C is 1.29. In crystalline ZnO, where we set no bar as measured slopes disagree, HSE06's diffusivity at 300 °C was about 85 times two measured ones, which traps may lower. Models of films' anneals and transistors' drift that were built on like calculations have missed their tests against measurements.", "cell": {"atoms": "Sn22 Zn44 O88", "side_Å": 12.43, "film's_density_g/cm³": 5.98}, "site": "cell 3, site 103, an O that was chosen at random, apart from its cell's others", "charges": [{"charge": "+1", "start": {"hydrogen_is": "a hydroxyl", "hydrogen": [{"nearest_O_Å": 0.977, "next_O_Å": 2.22, "between_those_O_Å": 3.07, "nearest_O's_metals": "Zn at 2.04 Å (4 O), Zn at 2.06 Å (4 O), Sn at 2.29 Å (5 O)", "Bader_charge_e": 0.59}]}, "search": "15 relaxations at neighbouring places, 30 NEBs and 38 saddles", "hops": [{"hop": "the proton moves to another O", "saddles_on_the_way": 2, "H_moves_Å": [0.9], "film's_change": {"furthest_move": "O by 1.49 Å", "move_over_0.5_Å": "5 O and 1 Zn", "bonds_broken": "2 Sn–O and 2 Zn–O", "bonds_made": "3 Zn–O"}, "saddle": {"its_unstable_mode_moves_most": "H", "hydrogen": [{"nearest_O_Å": 1.233, "next_O_Å": 1.25, "between_those_O_Å": 2.45, "nearest_O's_metals": "Zn at 2.03 Å (4 O), Zn at 2.05 Å (4 O), Sn at 2.14 Å (5 O)", "Bader_charge_e": 0.61}], "atoms_within_3.5_Å_of_the_moving_H_xyz": "H 0.00 0.00 0.00; O 0.90 0.16 -0.83; O -0.59 -0.18 1.09; Zn 2.27 -0.33 0.58; Zn -0.02 -1.99 1.38; Zn -0.03 1.67 1.80; Zn 1.12 2.19 -1.09; O 2.04 1.35 1.63; O -0.06 2.99 0.21; Sn 0.89 -0.10 -2.95; Sn -2.77 0.15 1.51; O -3.12 -0.22 -0.46; O 1.95 -2.08 1.45; O -2.11 1.97 1.51; O 0.09 -3.40 -0.15; O -0.33 -1.67 -2.99; O 0.39 1.89 -2.90", "imaginary_wavenumber_cm⁻¹": 1075}, "end": {"hydrogen_is": "a hydroxyl", "hydrogen": [{"nearest_O_Å": 0.984, "next_O_Å": 1.96, "between_those_O_Å": 2.81, "nearest_O's_metals": "Zn at 1.93 Å (4 O), Zn at 2.13 Å (5 O), Sn at 2.37 Å (6 O)", "Bader_charge_e": 0.61}]}, "end_over_the_start_eV": {"r²SCAN": 0.03, "HSE06": -0.13, "DD-PBE0": -0.16, "HISS": -0.3, "HSE06, relaxed": -0.14}, "barrier_eV": {"r²SCAN": 0.31, "HSE06": 0.2, "DD-PBE0": 0.19, "HISS": 0.13, "HSE06, relaxed": 0.19}, "barrier's_range_across_methods": {"eV": 0.19, "percent_of_their_mean": 92}, "zero-point_change_eV": -0.08, "other_saddles_that_slow_it": [{"over_r²SCAN's_highest_eV": {"r²SCAN": -0.09, "HSE06": -0.01, "DD-PBE0": -0.01, "HISS": 0.03}, "imaginary_wavenumber_cm⁻¹": 57, "zero-point_change_eV": 0.01, "prefactor_THz": {"100 °C": 0.74, "250 °C": 0.78, "400 °C": 0.81}}], "rates": {"100 °C": {"prefactor_THz": 6.6, "log10_of_the_rate_per_second": {"r²SCAN": 8.4, "HSE06": 9.3, "DD-PBE0": 9.4, "HISS": 9.7, "HSE06, relaxed": 9.4}, "range_in_decades": 1.3, "H's_rate_over_D's": 4.2}, "250 °C": {"prefactor_THz": 1.8, "log10_of_the_rate_per_second": {"r²SCAN": 9.1, "HSE06": 9.9, "DD-PBE0": 10.0, "HISS": 10.3, "HSE06, relaxed": 10.0}, "range_in_decades": 1.2, "H's_rate_over_D's": 2.8}, "400 °C": {"prefactor_THz": 0.97, "log10_of_the_rate_per_second": {"r²SCAN": 9.5, "HSE06": 10.2, "DD-PBE0": 10.2, "HISS": 10.6, "HSE06, relaxed": 10.3}, "range_in_decades": 1.0, "H's_rate_over_D's": 2.2}}, "notes": ["Its rates, and H's over D's (in r²SCAN), count the other saddle given too, while the barrier and the prefactor beside them are those of r²SCAN's highest alone. A height over it is from single points at both saddles, as the search left them, with spin tested only at a narrow gap. Relaxed HSE06 takes HSE06's."]}, {"hop": "the proton moves to another O", "saddles_on_the_way": 1, "H_moves_Å": [1.26], "film's_change": {"furthest_move": "Zn by 0.32 Å"}, "saddle": {"its_unstable_mode_moves_most": "H", "hydrogen": [{"nearest_O_Å": 1.189, "next_O_Å": 1.31, "between_those_O_Å": 2.48, "nearest_O's_metals": "Zn at 1.94 Å (5 O), Sn at 2.04 Å (5 O), Zn at 2.33 Å (4 O)", "Bader_charge_e": 0.62}], "atoms_within_3.5_Å_of_the_moving_H_xyz": "H 0.00 0.00 0.00; O -0.81 0.56 0.67; O 1.06 -0.43 -0.64; Zn 1.55 1.47 -0.96; Zn -1.51 2.11 -0.27; Zn 2.47 -0.88 0.72; Zn 0.47 0.79 2.60; Sn -2.22 -0.59 1.61; O 0.50 2.83 -0.05; O -0.45 -0.97 2.79; O 0.63 1.23 -2.70; O 2.32 0.75 1.83; Sn 1.13 -0.72 -2.82; Zn 0.22 -2.59 1.79; O -3.03 -0.87 -0.22", "imaginary_wavenumber_cm⁻¹": 935}, "end": {"hydrogen_is": "a hydroxyl", "hydrogen": [{"nearest_O_Å": 0.982, "next_O_Å": 2.17, "between_those_O_Å": 3.1, "nearest_O's_metals": "Zn at 1.94 Å (5 O), Sn at 2.10 Å (6 O), Zn at 2.43 Å (5 O)", "Bader_charge_e": 0.6}]}, "end_over_the_start_eV": {"r²SCAN": 0.24, "HSE06": 0.28, "DD-PBE0": 0.29, "HISS": 0.36, "HSE06, relaxed": 0.3}, "barrier_eV": {"r²SCAN": 0.41, "HSE06": 0.44, "DD-PBE0": 0.46, "HISS": 0.55, "HSE06, relaxed": 0.45}, "barrier's_range_across_methods": {"eV": 0.14, "percent_of_their_mean": 31}, "zero-point_change_eV": -0.14, "rates": {"100 °C": {"prefactor_THz": 84.0, "log10_of_the_rate_per_second": {"r²SCAN": 8.4, "HSE06": 8.0, "DD-PBE0": 7.7, "HISS": 6.4, "HSE06, relaxed": 7.9}, "range_in_decades": 2.0, "H's_rate_over_D's": 3.6}, "250 °C": {"prefactor_THz": 24.0, "log10_of_the_rate_per_second": {"r²SCAN": 9.4, "HSE06": 9.2, "DD-PBE0": 9.0, "HISS": 8.0, "HSE06, relaxed": 9.1}, "range_in_decades": 1.4, "H's_rate_over_D's": 2.7}, "400 °C": {"prefactor_THz": 13.0, "log10_of_the_rate_per_second": {"r²SCAN": 10.0, "HSE06": 9.8, "DD-PBE0": 9.7, "HISS": 9.0, "HSE06, relaxed": 9.8}, "range_in_decades": 1.1, "H's_rate_over_D's": 2.2}}}, {"hop": "the proton moves to another O", "saddles_on_the_way": 2, "at_the_highest": "a rearrangement on the way", "H_moves_Å": [3.32], "film's_change": {"furthest_move": "Zn by 1.26 Å", "move_over_0.5_Å": "1 Zn and 1 O", "bonds_broken": "2 Zn–O", "bonds_made": "1 Zn–O"}, "saddle": {"its_unstable_mode_moves_most": "H", "hydrogen": [{"nearest_O_Å": 0.974, "next_O_Å": 2.03, "between_those_O_Å": 2.8, "nearest_O's_metals": "Zn at 1.96 Å (5 O), Sn at 2.19 Å (5 O), Zn at 2.22 Å (4 O)", "Bader_charge_e": 0.56}], "atoms_within_3.5_Å_of_the_moving_H_xyz": "H 0.00 0.00 0.00; O -0.95 -0.18 0.11; O 1.67 -0.59 0.99; Zn 0.06 -0.44 2.07; Zn 1.83 -0.90 -0.90; Zn -1.67 1.60 0.50; O 0.31 -1.26 -2.06; Sn -1.41 -0.23 -2.04; O -0.53 1.32 2.52; O 0.55 2.82 0.30; O -2.23 1.53 -1.52; O -0.41 -2.15 2.71", "imaginary_wavenumber_cm⁻¹": 70}, "end": {"hydrogen_is": "a hydroxyl", "hydrogen": [{"nearest_O_Å": 0.979, "next_O_Å": 2.15, "between_those_O_Å": 3.11, "nearest_O's_metals": "Zn at 2.04 Å (3 O), Zn at 2.12 Å (4 O), Sn at 2.24 Å (6 O)", "Bader_charge_e": 0.59}]}, "end_over_the_start_eV": {"r²SCAN": -0.04, "HSE06": -0.01, "DD-PBE0": -0.01, "HISS": -0.05, "HSE06, relaxed": 0.0}, "barrier_eV": {"r²SCAN": 0.58, "HSE06": 0.6, "DD-PBE0": 0.59, "HISS": 0.53, "HSE06, relaxed": 0.61}, "barrier's_range_across_methods": {"eV": 0.07, "percent_of_their_mean": 13}, "zero-point_change_eV": 0.03, "rates": {"100 °C": {"prefactor_THz": 0.055, "log10_of_the_rate_per_second": {"r²SCAN": 2.9, "HSE06": 2.7, "DD-PBE0": 2.8, "HISS": 3.5, "HSE06, relaxed": 2.5}, "range_in_decades": 1.0, "H's_rate_over_D's": 1.0}, "250 °C": {"prefactor_THz": 0.063, "log10_of_the_rate_per_second": {"r²SCAN": 5.2, "HSE06": 5.1, "DD-PBE0": 5.1, "HISS": 5.7, "HSE06, relaxed": 4.9}, "range_in_decades": 0.7, "H's_rate_over_D's": 1.0}, "400 °C": {"prefactor_THz": 0.067, "log10_of_the_rate_per_second": {"r²SCAN": 6.5, "HSE06": 6.4, "DD-PBE0": 6.4, "HISS": 6.8, "HSE06, relaxed": 6.3}, "range_in_decades": 0.6, "H's_rate_over_D's": 1.0}}}]}, {"charge": "−1", "start": {"hydrogen_is": "H on metal", "hydrogen": [{"nearest_O_Å": 2.557, "its_metals": "Zn at 1.61 Å (4 O), Sn at 2.04 Å (5 O)", "Bader_charge_e": -0.44}]}, "search": "22 relaxations at neighbouring places, 15 NEBs and 17 saddles", "ionising": "It can give electrons to the conduction band, as it becomes a hydroxyl. In r²SCAN the lowest such way found has its top 1.05 eV over the start. That is only an upper bound, and has no rate, since the band lies well over its true edge at this k-point. That way is lower than any hop that was found at this charge, so in r²SCAN it would probably ionise first.", "hops": [{"hop": "H moves among the metals", "saddles_on_the_way": 1, "H_moves_Å": [3.41], "film's_change": {"furthest_move": "O by 0.81 Å", "move_over_0.5_Å": "1 O"}, "saddle": {"its_unstable_mode_moves_most": "H", "hydrogen": [{"nearest_O_Å": 2.447, "its_metals": "Sn at 2.05 Å (5 O)", "Bader_charge_e": -0.5}], "atoms_within_3.5_Å_of_the_moving_H_xyz": "H 0.00 0.00 0.00; Sn 0.61 0.38 -1.92; Zn 1.93 0.34 1.18; O 2.02 1.24 -0.62; O -0.72 -1.11 -2.29; Zn -0.41 -1.29 2.41; O -0.19 -2.80 0.71; O -0.21 2.34 -1.90; O 2.08 -1.04 -1.94; Zn 1.02 2.85 -0.42; O 1.55 -1.30 2.31; Sn -1.05 -2.77 -1.12; O -1.80 2.13 1.84", "imaginary_wavenumber_cm⁻¹": 172}, "end": {"hydrogen_is": "H on metal", "hydrogen": [{"nearest_O_Å": 2.582, "its_metals": "Sn at 1.79 Å (5 O)", "Bader_charge_e": -0.43}]}, "end_over_the_start_eV": {"r²SCAN": 0.92, "HSE06": 0.96, "DD-PBE0": 0.97, "HISS": 1.04, "HSE06, relaxed": 0.95}, "barrier_eV": {"r²SCAN": 1.19, "HSE06": 1.32, "DD-PBE0": 1.35, "HISS": 1.64, "HSE06, relaxed": 1.31}, "barrier's_range_across_methods": {"eV": 0.46, "percent_of_their_mean": 33}, "zero-point_change_eV": -0.15, "rates": {"100 °C": {"prefactor_THz": 2700.0, "log10_of_the_rate_per_second": {"r²SCAN": -0.6, "HSE06": -2.3, "DD-PBE0": -2.8, "HISS": -6.7, "HSE06, relaxed": -2.2}, "range_in_decades": 6.2, "H's_rate_over_D's": 1.9}, "250 °C": {"prefactor_THz": 1200.0, "log10_of_the_rate_per_second": {"r²SCAN": 3.7, "HSE06": 2.4, "DD-PBE0": 2.0, "HISS": -0.7, "HSE06, relaxed": 2.5}, "range_in_decades": 4.4, "H's_rate_over_D's": 1.5}, "400 °C": {"prefactor_THz": 840.0, "log10_of_the_rate_per_second": {"r²SCAN": 6.0, "HSE06": 5.1, "DD-PBE0": 4.8, "HISS": 2.6, "HSE06, relaxed": 5.1}, "range_in_decades": 3.4, "H's_rate_over_D's": 1.4}}}, {"hop": "H moves among the metals", "saddles_on_the_way": 1, "H_moves_Å": [3.2], "film's_change": {"furthest_move": "Sn by 0.56 Å", "move_over_0.5_Å": "1 Sn and 1 Zn", "bonds_made": "1 Sn–O"}, "saddle": {"its_unstable_mode_moves_most": "H", "hydrogen": [{"nearest_O_Å": 2.414, "its_metals": "Zn at 2.01 Å (5 O), Sn at 2.01 Å (5 O)", "Bader_charge_e": -0.47}], "atoms_within_3.5_Å_of_the_moving_H_xyz": "H 0.00 0.00 0.00; Zn -0.37 1.98 0.01; Sn -1.02 -0.40 1.69; O -0.33 1.46 1.89; O -2.31 -0.87 0.16; O 2.72 -0.41 -0.73; Zn 2.58 1.48 -0.76; O 0.69 -0.88 2.96; O 1.54 2.76 0.22; O -2.48 1.87 -0.64; O -1.04 -2.49 1.70; Zn 1.44 0.98 2.79; Sn -2.98 0.02 -1.46; O 1.72 1.26 -2.59; Zn 1.24 -2.52 1.91", "imaginary_wavenumber_cm⁻¹": 323}, "end": {"hydrogen_is": "H on metal", "hydrogen": [{"nearest_O_Å": 2.519, "its_metals": "Zn at 1.72 Å (4 O), Sn at 2.01 Å (5 O)", "Bader_charge_e": -0.46}]}, "end_over_the_start_eV": {"r²SCAN": 0.56, "HSE06": 0.58, "DD-PBE0": 0.58, "HISS": 0.65, "HSE06, relaxed": 0.55}, "barrier_eV": {"r²SCAN": 1.49, "HSE06": 1.55, "DD-PBE0": 1.57, "HISS": 1.73, "HSE06, relaxed": 1.55}, "barrier's_range_across_methods": {"eV": 0.24, "percent_of_their_mean": 15}, "zero-point_change_eV": -0.1, "rates": {"100 °C": {"prefactor_THz": 290.0, "log10_of_the_rate_per_second": {"r²SCAN": -5.7, "HSE06": -6.5, "DD-PBE0": -6.7, "HISS": -8.9, "HSE06, relaxed": -6.5}, "range_in_decades": 3.2, "H's_rate_over_D's": 1.9}, "250 °C": {"prefactor_THz": 170.0, "log10_of_the_rate_per_second": {"r²SCAN": -0.2, "HSE06": -0.7, "DD-PBE0": -0.9, "HISS": -2.4, "HSE06, relaxed": -0.7}, "range_in_decades": 2.3, "H's_rate_over_D's": 1.6}, "400 °C": {"prefactor_THz": 130.0, "log10_of_the_rate_per_second": {"r²SCAN": 2.9, "HSE06": 2.5, "DD-PBE0": 2.4, "HISS": 1.2, "HSE06, relaxed": 2.5}, "range_in_decades": 1.8, "H's_rate_over_D's": 1.5}}}]}], "note_on_the_runs": "A run of rough relaxations has up to four, with the time of all and the steps of the longest.", "run_times": ["rough r²SCAN relaxations of a search, in our DFT code, 10 runs (155 atoms): 272 to 1,066 s each on 4 vCPUs (AMD EPYC, Intel Xeon).", "rough r²SCAN bands, with their saddles and descents, in our DFT code, 45 runs (155 atoms): 140 to 8,327 s each on 4 vCPUs (AMD EPYC, Intel Xeon).", "r²SCAN saddle search and single point, in our DFT code, 6 runs (155 atoms): 600 to 1,066 s each on 8 vCPUs (Intel Xeon).", "single points in HSE06, DD-PBE0, HISS, with the search for lower states, in our DFT code, 10 runs (155 atoms): 38 to 62 s each on one H100.", "HSE06 saddle search and single point, in our DFT code, 5 runs (155 atoms): 32 to 39 s each on one H100.", "r²SCAN relaxation and single point, in our DFT code, 5 runs (155 atoms): 220 to 776 s each on 8 vCPUs (Intel Xeon).", "HSE06 relaxation and single point, in our DFT code, 5 runs (155 atoms): 23 to 31 s each on one H100.", "the whole cell's rough r²SCAN force constants, by finite differences, in our DFT code, 8 runs (155 atoms): 150 to 185 s each on one H100.", "single points in r²SCAN, HSE06, DD-PBE0, HISS, with the search for lower states, in our DFT code, 2 runs (155 atoms): 37 to 38 s each on one H100."]}